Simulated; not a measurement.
{"formula": "Mg14ZnMnO16", "space_group": "P4/mmm", "property": "effective masses", "method": {"name": "r²SCAN+U without spin–orbit coupling or phonons, as the bare bands' conductivity masses, averaged over each edge's carriers at 300 K", "program": "The DFT code and BoltzTraP2 26.3.1"}, "notes": ["A carrier's mass is the harmonic mean over directions.", "The distance to the next band is the least at one k-point, among the states within 0.1 eV of the edge.", "The moments are held in their order, which a real crystal may have lost at 300 K. Another order, even of nearly the same energy, can halve or double a heavy mass.", "Values are capped at 50 mₑ. A heavier mass is only rough, and the interpolation's noise can make it far too light.", "The calculated cell is nearly 32 copies of a smaller one. That folds the bands, so the next band can be the same one, brought from another wavevector.", "These masses can depend strongly on the U, and with the same U two codes differed by a quarter in one of our tests. Real carriers in such a crystal may hop as small polarons, which are left out.", "The remaining notes are on the crystal's structure and ground state.", "In our tests on oxides of divalent Mn or Ni, the gap in r²SCAN with a U was mostly too narrow, by up to 1.8 eV.", "r²SCAN+U can choose the wrong magnetic order, or give one to a crystal that really has none."], "caution": "Some of these results are doubtful; see the notes after them.", "structure": {"cell": {"a": 8.456, "c": 4.228}, "sites": [["Mg", "2e", 0, 0.5, 0.5], ["Mg", "4k", 0.2488, 0.2488, 0.5], ["Mg", "4l", 0.2497, 0, 0], ["Mg", "4n", 0.2477, 0.5, 0], ["Zn", "1b", 0, 0, 0.5], ["Mn", "1d", 0.5, 0.5, 0.5], ["O", "1a", 0, 0, 0], ["O", "1c", 0.5, 0.5, 0], ["O", "2f", 0, 0.5, 0], ["O", "4j", 0.2499, 0.2499, 0], ["O", "4m", 0.2519, 0, 0.5], ["O", "4o", 0.2427, 0.5, 0.5]], "relaxed_in": "r²SCAN+U (U = 1.7 eV on Mn)", "starting_structure": "a calculated one from the Materials Project"}, "values": {"electron_mass_mₑ": 0.37, "electron_masses_by_direction_mₑ": {"in the ab plane": 0.38, "along c": 0.37}, "electron_density_of_states_mass_mₑ": 0.37, "effective_density_of_conduction_states_at_300_K_per_cm3": 5.6e+18, "distance_to_the_next_conduction_band_of_its_spin_eV": 1.37, "hole_mass_mₑ": 3.2, "hole_masses_by_direction_mₑ": {"in the ab plane": "over 50", "along c": 1.1}, "hole_density_of_states_mass_mₑ": 6.6, "effective_density_of_valence_states_at_300_K_per_cm3": 4.2e+20, "distance_to_the_next_valence_band_of_its_spin_eV": 0.12}, "ground_state": {"method": "r²SCAN+U", "program": "dft", "energy_above_hull_meV_per_atom": 13, "magnetic_order": "antiferromagnetic"}, "notes_on_the_results": {"notes": ["Holes: 71 mₑ in the ab plane and 1.11 along c, with a harmonic mean of 3.23. Their density-of-states mass, with all bands and valleys, is 6.55 mₑ. At the edge's own wavevector, the next band of its spin lies 0.24 eV lower. Among the states within 0.1 eV of the edge, that vertical distance falls to about 0.12 eV."], "on_the_method": {"known_error": "We have no test on magnets or on bands as narrow as its holes', whose masses depend strongly on the functional and the U, and whose real carriers often hop as small polarons."}}, "run_times": {"this_property": ["r²SCAN+U single point with band energies, 7 runs (64 atoms, 90 k-points, spin-polarised): from 30 s (bands at 1 k-point) to 6.8 min (bands at 320 k-points) on 16 vCPUs (AMD EPYC), summing to 20 min.", "BoltzTraP2, band interpolation and Boltzmann transport (64 atoms, 6 bands, 316 irreducible k-points): 11 s on 4 vCPUs (AMD EPYC).", "Together these used 5.5 vCPU-hours."]}}